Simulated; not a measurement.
{"formula": "BaTaF7", "space_group": "Pa-3", "property": "band gap", "method": {"name": "HSE06, without phonons or spin–orbit coupling, but for the values that name the coupling", "program": "dft", "known_error": "We have no test on such crystals, and in our tests on other compounds of early transition metals HSE06 was usually wider than the measured gap, mostly an edge of absorption, by 0.4 to 1.0 eV."}, "notes": ["HSE06's band edges were sought on its k-mesh, at points where the ground state's bands lie at or near their edges, and where its own levels pointed to a narrower gap. So a place that symmetry doesn't fix is usually taken from those bands, and is only rough.", "The change that spin–orbit coupling makes to the gap is from HSE06 made self-consistent with it.", "Coordinates of k are in the reciprocal axes of the conventional cell."], "caution": "The crystal's structure or ground state is in some doubt; see the notes after the results.", "structure": {"cell": {"a": 9.908}, "sites": [["Ba", "4a", 0, 0, 0], ["Ba", "4b", 0.5, 0.5, 0.5], ["Ta", "8c", 0.2234, 0.2234, 0.2234], ["F", "8c", 0.3358, 0.3358, 0.3358], ["F", "24d", 0.0529, 0.1178, 0.2561], ["F", "24d", 0.1008, 0.1348, 0.7747]], "relaxed_in": "r²SCAN", "starting_structure": "a calculated one from the Materials Project"}, "values": {"band_gap_eV": 8.11, "gap_type": "direct", "valence_top_at": "near k = (0.33, 0, 0)", "conduction_bottom_at": "near k = (0.33, 0, 0)", "least_direct_gap_eV": 8.11, "band_gap_with_spin_orbit_eV": 8.06, "least_direct_gap_with_spin_orbit_eV": 8.06}, "ground_state": {"method": "r²SCAN", "program": "dft", "energy_above_hull_meV_per_atom": 0, "band_gap_eV": 6.54, "band_gap_with_spin_orbit_eV": 6.48, "magnetic_order": "none"}, "notes_on_the_results": {"notes": ["The valence bands are as high at a point near k = (0.22, 0.22, 0.11), to within 0.01 eV.", "The conduction bands are as low at Γ, to within 0.01 eV.", "The remaining notes are on the crystal's structure and ground state.", "Learned potentials relaxed some other structures of this formula and put them higher, and DFT didn't calculate them, so one may still be lower."]}, "run_times": {"this_property": ["HSE06 single point with band energies, 2 runs (72 atoms, bands at 2 k-points): 40 s (4 k-points) and 55 s (2×2×2 k-mesh) on 32 vCPUs (AMD EPYC).", "HSE06+SOC single point with band energies (72 atoms, 4 k-points, bands at 2 k-points): 8.4 min on 32 vCPUs (Intel Xeon).", "Together these used 5.4 vCPU-hours."]}}